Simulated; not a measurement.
{"formula": "Ba2ZnGa4Al3", "space_group": "P-4m2", "property": "optical response and colour of a metal", "method": {"name": "r²SCAN", "program": "dft", "known_error": "In our tests on 21 metals, its reflectance near 633 nm missed the measured one by 4 percentage points in the median, but by 19 to 28 in copper, TiN and AuAl₂, and in an earlier test by 38 in VN."}, "notes": ["The spectrum is that of independent particles, without local fields or spin–orbit coupling. The free electrons' damping isn't calculated, but taken as 0.1 eV. The transitions between bands are smeared by 0.1 eV, and their lifetimes, which would smooth peaks and dips, are left out.", "A reflectance is a flat surface's at normal incidence, and the colour is that of its mirror reflection in daylight. They and ε are means over polarisations. The film is free-standing and has that mean ε, and the sunlight is AM1.5G. The sphere is far smaller than the wavelength, and a value for a range is a mean over photon energy.", "The lowest plasmon is taken as the first energy at which ε₁ rises through zero with an ε₂ under 2, or under 5 if that zero is sharp. The strongest peak of energy loss can lie far higher. Over 8 eV ε₁ often grazes zero, so the plasmon can be many eV wide, and another zero could have counted. Its energy hasn't been tested against measurement."], "values": {"unscreened_plasma_energy_of_free_electrons_eV": 3.93, "least_unscreened_plasma_energy_over_polarisations_eV": 2.83, "polarisation_of_plasmon_and_onset": "across c", "lowest_plasmon_eV": 11.94, "interband_onset_eV": null, "reflectance_percent": {"450 nm": 59, "550 nm": 58, "633 nm": 55, "650 nm": 55}, "permittivity_at_633_nm": {"ε1": 3.7, "ε2": 25}, "interband_ε2": {"0.5 eV": 66, "0.75 eV": 34, "1 eV": 20, "1.25 eV": 17, "1.5 eV": 20, "2 eV": 25, "3 eV": 18, "5 eV": 4.7}, "colour_CIELAB": {"L*": 80, "a*": -1, "b*": -2, "C*": 3}, "sunlight_absorbed_by_an_opaque_piece_percent": 40, "daylight_through_a_10_nm_film_percent": 17, "width_of_hyperbolic_range_eV": 0.0, "absorption_of_a_small_sphere_in_water_um2_per_um3": {"400 to 700 nm": 11, "700 to 1350 nm": 5.8}, "mean_interband_ε2_from_800_to_2500_nm": 28}, "structure": {"cell": {"a": 4.533, "c": 10.953}, "sites": [["Ba", "2g", 0, 0.5, 0.2493], ["Zn", "1a", 0, 0, 0], ["Ga", "1c", 0.5, 0.5, 0.5], ["Ga", "1d", 0, 0, 0.5], ["Ga", "2g", 0, 0.5, 0.8715], ["Al", "1b", 0.5, 0.5, 0], ["Al", "2g", 0, 0.5, 0.6287]], "relaxed_in": "r²SCAN", "starting_structure": "a calculated one from the Alexandria database"}, "ground_state": {"method": "r²SCAN", "program": "dft", "energy_above_hull_meV_per_atom": 18, "magnetic_order": "none"}, "notes_on_the_results": {"notes": ["The free electrons' plasma energy is 3.93 eV (4.4 across c and 2.8 along c). The plasmon is given for light polarised across c, where the crystal conducts best. That polarisation's ε₁ first rises through zero at 1.41 eV, but with an ε₂ of 16 that is too damped to count as a plasmon. The lowest zero that is sharp, or has little loss, is the plasmon at 11.94 eV.", "Up to 8 eV, the mean ε₂ of the transitions between bands has a local peak of 26 at 2.2 eV. For light polarised across c, the ε₂ of the transitions between bands is already over 1 at 0.3 eV, the lowest energy that is looked at, so no onset is given. A clear window, in which it stays under 1 just above the plasmon, is looked for only where the plasmon lies under 5 eV.", "The absorption of a small sphere of it in water has no strong, clear peak between 0.5 and 5 eV, but rises to 96 μm² per μm³ by 5 eV. The sphere's plasmon needs ε₁ near −3.5 and a small ε₂.", "From 0.91 eV to 1.40 eV, ε₁ is negative for one polarisation and positive for another, and that is the widest of several such stretches. But to count as hyperbolic it has to be larger in size than ε₂ in both, and no such range is 0.05 eV wide. Within that stretch it comes nearest at 1.16 eV, where ε is −13 + 18i across c and 13 + 19i along c."]}, "run_times": {"this_property": ["r²SCAN single point with independent-particle optics (10 atoms, 256 k-points, 128-point k-mesh for the optics, 121 bands, k·p interpolation between the k-points): 87 s on 4 vCPUs (AMD EPYC)."]}}